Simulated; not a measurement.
{"formula": "C16H14MnN3O4", "space_group": "P-1", "property": "spin–orbit splittings at the band edges", "method": {"name": "r²SCAN with spin–orbit coupling", "program": "dft", "known_error": "In our tests on 11 semiconductors with no atom heavier than tellurium, r²SCAN's split-off energies were typically 5% under the measured ones (in Carrier and Wei, arXiv:cond-mat/0403409), while its gaps are usually too narrow, and its spin splittings have had only one test against measurement (Sakano et al., arXiv:1205.3005)."}, "notes": ["The bands, and so the gap, were made self-consistent with spin–orbit coupling, with no atom moved.", "The crystal has an inversion, which with time reversal keeps every level twofold, so no band's spins are split.", "Coordinates of k are in the reciprocal axes of the conventional cell.", "The remaining notes are on the crystal's structure and ground state.", "In a crystal of molecules, the gap in r²SCAN+rVV10 was typically 35 to 45% narrower than by G₀W₀ in our tests."], "values": {"r²SCAN_gap_without_the_coupling_eV": 2.53, "r²SCAN_gap_with_the_coupling_eV": 2.53, "valence_top_at": "near k = (0.5, 0.33, −0.5)", "conduction_bottom_at": "zone-boundary point k = (0.5, 0, −0.5)", "valence_spin_splitting_meV": 0, "valence_spin_splitting_coefficient_α_eV_Å": 0, "conduction_spin_splitting_meV": 0, "conduction_spin_splitting_coefficient_α_eV_Å": 0}, "structure": {"cell": {"a": 7.115, "b": 8.969, "c": 12.779, "alpha": 107.67, "beta": 104.1, "gamma": 92.86}, "sites": [["N", "2i", 0.0128, 0.222, 0.1468], ["N", "2i", 0.1469, 0.4404, 0.3636], ["N", "2i", 0.1536, 0.6684, 0.4938], ["H", "2i", 0.0024, 0.6019, 0.1571], ["H", "2i", 0.0159, 0.7919, 0.3821], ["H", "2i", 0.0258, 0.6679, 0.9792], ["H", "2i", 0.15, 0.7472, 0.5719], ["H", "2i", 0.1834, 0.5291, 0.8367], ["H", "2i", 0.2066, 0.3817, 0.1225], ["H", "2i", 0.2241, 0.8656, 0.9929], ["H", "2i", 0.2674, 0.4764, 0.5419], ["H", "2i", 0.2592, 0.0786, 0.6385], ["H", "2i", 0.3753, 0.1381, 0.0474], ["H", "2i", 0.3692, 0.3884, 0.7137], ["H", "2i", 0.4048, 0.6841, 0.2661], ["H", "2i", 0.4574, 0.5392, 0.1513], ["H", "2i", 0.4806, 0.651, 0.0093], ["Mn", "2i", 0.1902, 0.2092, 0.2936], ["C", "2i", 0.0242, 0.501, 0.817], ["C", "2i", 0.0499, 0.3575, 0.1112], ["C", "2i", 0.0624, 0.5418, 0.3089], ["C", "2i", 0.0664, 0.6837, 0.3904], ["C", "2i", 0.1421, 0.8768, 0.912], ["C", "2i", 0.2001, 0.5215, 0.4747], ["C", "2i", 0.2063, 0.0063, 0.2283], ["C", "2i", 0.1844, 0.9796, 0.7583], ["C", "2i", 0.2198, 0.9982, 0.8766], ["C", "2i", 0.281, 0.0945, 0.7285], ["C", "2i", 0.3282, 0.1932, 0.4262], ["C", "2i", 0.3451, 0.1291, 0.9581], ["C", "2i", 0.4125, 0.2688, 0.2695], ["C", "2i", 0.3948, 0.229, 0.8105], ["C", "2i", 0.4271, 0.2457, 0.9265], ["C", "2i", 0.4806, 0.3555, 0.7752], ["O", "2i", 0.0676, 0.8593, 0.6787], ["O", "2i", 0.2122, 0.8735, 0.1877], ["O", "2i", 0.4197, 0.175, 0.5081], ["O", "2i", 0.4381, 0.6952, 0.7434]], "relaxed_in": "r²SCAN+rVV10", "starting_structure": "a measured one from the Crystallography Open Database"}, "ground_state": {"method": "r²SCAN+rVV10", "program": "dft", "energy_above_hull_meV_per_atom": 228, "magnetic_order": "none"}, "notes_on_the_results": {"notes": ["Without the coupling, neither edge is a threefold level that lies clear of the other bands, so no split-off energy is given.", "The remaining notes are on the crystal's structure and ground state.", "Its volume ends 6% smaller than in the measured structure from which it began. The calculation leaves out thermal and zero-point expansion."]}, "run_times": {"this_property": ["r²SCAN single point, 2 runs (76 atoms): 10 s (18 k-points) and 62 s (72 k-points) on 16 vCPUs.", "r²SCAN single point with band energies, 3 runs (76 atoms, 18 k-points): from 14 s (bands at 30 k-points) to 1.8 min (bands at 87 k-points) on 16 vCPUs, summing to 2.4 min.", "r²SCAN+SOC single point with band energies (76 atoms, 18 k-points, with a search for the band edges over many further k-points): 37 s on 16 vCPUs (AMD EPYC).", "Together these used 67 vCPU-minutes."]}}